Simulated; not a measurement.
{"formula": "Eu3Ga2As4", "space_group": "C2/c", "property": "Mössbauer parameters", "of": {"nucleus": "151Eu"}, "method": {"name": "r²SCAN+rVV10", "program": "dft", "known_error": "In our tests its isomer shifts missed 26 measured ones by 1.3 mm/s on average, of a range of 14."}, "notes": ["The parameters are for atoms at rest. Velocities are for the γ ray of 21.54 keV. The coupling is eQVzz, for the ground level's tabulated quadrupole moment Q of +903 mb (Stone, IAEA, INDC(NDS)-0833, 2021). A site's number counts its element's sites in the structure's order.", "The isomer shift is against EuF₃, from the density at the nucleus by a straight line that is fitted to the measured shifts of 26 sites. It spreads the shifts of Eu(II) about half as widely again as they are measured. For Eu(III) it has held only in oxides and a fluoride. Beside Cl and Br, r²SCAN left that ion partly divalent, and its shift 4 mm/s too low. We haven't compared this nucleus's calculated couplings with measured ones.", "Spin–orbit coupling is left out, which can move the gradients at and beside Eu. In our tests it moved some heavy elements' by next to nothing, and Bi's in Bi₂Se₃ by over half.", "The gradients are those of the magnetic state, whose order, uneven filling of the orbitals or slight distortion can give a site a gradient or an asymmetry that the structure's symmetry forbids.", "In a metal, Eu that is really trivalent or of intermediate valence can come out too nearly divalent, with a shift that is several mm/s too low.", "The remaining notes are on the crystal's structure and ground state.", "r²SCAN can make the volume of a compound of divalent Eu 5% too small."], "caution": "The crystal's structure or ground state is in some doubt; see the notes after the results.", "structure": {"cell": {"a": 13.216, "b": 10.342, "c": 6.653, "beta": 91.5}, "sites": [["Eu", "4e", 0, 0.101, 0.25], ["Eu", "8f", 0.1215, 0.3748, 0.9745], ["Ga", "8f", 0.2037, 0.1212, 0.5868], ["As", "8f", 0.1134, 0.3269, 0.4773], ["As", "8f", 0.1538, 0.0887, 0.9359]], "relaxed_in": "r²SCAN+rVV10", "starting_structure": "a calculated one from the Materials Project"}, "values": {"sites": {"Eu1": {"isomer_shift_mm_per_s": -9.3, "quadrupole_coupling_mm_per_s": -3.12, "Vzz_1e21_V_per_m2": -2.48, "asymmetry": 0.54, "Vzz_axis": "at 21° to its shortest bond (to As)"}, "Eu2": {"isomer_shift_mm_per_s": -10.9, "quadrupole_coupling_mm_per_s": 8.26, "Vzz_1e21_V_per_m2": 6.57, "asymmetry": 0.25, "Vzz_axis": "at 85° to its shortest bond (to As)"}}, "mean_isomer_shift_mm_per_s": -10.4}, "ground_state": {"method": "r²SCAN+rVV10", "program": "dft", "energy_above_hull_meV_per_atom": 31, "magnetic_order": "ferromagnetic"}, "notes_on_the_results": {"notes": ["No hyperfine field is given, since in our tests at Eu and Gd its contact part was 3 to 8 times the whole measured field.", "The remaining notes are on the crystal's structure and ground state.", "r²SCAN puts europium's filled 4f states too high, which often closes a gap, and then makes its magnetic order unreliable. In that functional the crystal's electrons nearly fill whole bands, so the real one may well be a semiconductor.", "r²SCAN+rVV10 can choose the wrong magnetic order in a metal."]}, "run_times": {"this_property": ["r²SCAN+rVV10 single point with electric field gradients, 2 runs (18 atoms, spin-polarised): 3.5 min (192 k-points) and 8.1 min (448 k-points) on 16 vCPUs (Intel Xeon)."]}}